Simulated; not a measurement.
{"formula": "Pd8Al2Se", "space_group": "C2/m", "property": "electric field gradients and quadrupole couplings", "method": {"name": "r²SCAN", "program": "dft", "known_error": "In our tests on 74 crystals, 83 quadrupole couplings of various elements lay typically 10% from the measured ones, and within 25% four times in five, though small ones can be far off."}, "notes": ["The gradients are for atoms at rest. Vzz is the tensor's principal value of largest size. A coupling is the size of eQVzz/h, for the isotope's tabulated quadrupole moment Q (Stone, IAEA, INDC(NDS)-0833, 2021). A site's number counts its element's sites in the structure's order."], "caution": "Some of these results are doubtful; see the notes after them.", "values": {"sites": {"Pd1": {"Vzz_1e21_V_per_m2": null}, "Pd2": {"Vzz_1e21_V_per_m2": null}, "Pd3": {"Vzz_1e21_V_per_m2": null}, "Pd4": {"Vzz_1e21_V_per_m2": null}, "Al": {"Vzz_1e21_V_per_m2": 0.37, "asymmetry": 0.88, "Vzz_axis": "at 43° to its shortest bond (to Pd)", "isotope": "27Al", "quadrupole_coupling_size_MHz": 1.3, "highest_NQR_line_MHz": 0.35}, "Se": {"Vzz_1e21_V_per_m2": 3.22, "asymmetry": 0.79}}}, "structure": {"cell": {"a": 14.902, "b": 4.113, "c": 5.731, "beta": 107.63}, "sites": [["Pd", "4i", 0.0975, 0, 0.4529], ["Pd", "4i", 0.1634, 0, 0.9578], ["Pd", "4i", 0.2952, 0, 0.7001], ["Pd", "4i", 0.4724, 0, 0.2379], ["Al", "4i", 0.3153, 0, 0.2958], ["Se", "2a", 0, 0, 0]], "relaxed_in": "r²SCAN", "starting_structure": "a calculated one from the Alexandria database"}, "ground_state": {"method": "r²SCAN", "program": "dft", "energy_above_hull_meV_per_atom": 28, "magnetic_order": "none"}, "notes_on_the_results": {"notes": ["In 10²¹ V/m², Vzz comes out as −3.75 (asymmetry 0.70) at Pd1, −1.7 (asymmetry 0.77) at Pd2, +1.58 (asymmetry 0.22) at Pd3 and +6.04 (asymmetry 0.60) at Pd4. That isn't given as a value, since it's what is left of large parts that cancel, on which our codes have disagreed.", "By Löwdin's projections, Al's p orbital along the axis of Vzz holds 0.70 electrons, and the two across it 0.72 each on average. These counts move charge from anions to cations, so they compare only between sites with like neighbours, and to about 0.03 electron. In our tests an imbalance of under 0.2 electron followed the gradient poorly.", "At Se, a coarser mesh of k-points may change the gradient by up to a quarter, or by 0.04 × 10²¹ V/m² where it is small.", "Where the asymmetry is near 1, Vzz's sign and axis say little.", "The remaining notes are on the crystal's structure and ground state.", "Another structure of this formula, one built by analogy with a form of Pd₈In₂Se, in space group P4/mmm, lies 16 meV per atom below the crystal."]}, "run_times": {"this_property": ["r²SCAN single point with electric field gradients, 2 runs (11 atoms): 22 s (576 k-points) and 24 s (1,296 k-points) on 16 vCPUs.", "r²SCAN single point (11 atoms, 576 k-points): 14 s on 16 vCPUs (AMD EPYC).", "Together these used 16 vCPU-minutes."]}}